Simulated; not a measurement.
{"title": "HF splitting its H–F bond over GaF and N, with H₂O as the proton's relay, on GaN(10-10), with one F on each top Ga and one H on each top N", "sort": "a cation's further halogenation", "process": "chemical etching, by neutral molecules or atoms in a vacuum, with no ions, light or solvent", "equation": "*GaF + *N + HF(g) + H₂O(g) → *GaF–F + *N–H + H₂O(g)", "notation": "A star marks an atom that is bound to the rest of the solid, a dot a dangling bond, and (g) one molecule or atom in the gas. A cation is written with every halogen that touches it, shared ones included, and without its other anions, so that isn't its valence.", "surface": "GaN(10-10), with one F on each top Ga and one H on each top N.", "molecules": ["HF, hydrogen fluoride", "H₂O, water"], "series": [{"series": "A molecule parts over two of the surface's atoms (the etchant: HF; the surface: GaN(10-10), with one F on each top Ga and one H on each top N; the site: 1; the cation's halogens: F; the atoms to which its halves are drawn: Ga and N)", "what_changes": "the proton's relay", "here": "H₂O"}, {"series": "A molecule parts over two of the surface's atoms (the etchant: HF; the proton's relay: H₂O; the cation's halogens: F; the atoms to which its halves are drawn: a cation and N)", "what_changes": "the surface and its site", "here": "GaN(10-10), with one F on each top Ga and one H on each top N; site 1, Ga and N"}], "method": {"slab": "The slab was cut from the bulk crystal, with 4 bilayers and the same ending on its back. That and the lowest 2 bilayers are held. The best arrangements from annealing with the learned potential PET-MAD-S were at most 0.01 eV lower in DFT. For this record DFT relaxed all but the 60 held atoms of the slab's 120 (Ga₄₈N₄₈H₁₂F₁₂), in a periodic cell of 10.85 by 10.35 Å at 118° (0.99 nm²) that is 27.5 Å high.", "dft": "Plane-wave PAW DFT, with a cutoff of 570 eV (around which the plane waves fade out), the Γ point alone, Gaussian smearing of 0.01 eV and a dipole correction. Each gas is one molecule in a box, at the same cutoff. Structures were converged on r²SCAN+rVV10's own forces, to 0.03 eV/Å unless a doubt says otherwise, by our optimiser, in which a learned potential only chooses the next point. Each energy is then a single point with a search for lower electronic states, magnetic ones included. The values in HSE06-D3(BJ), rev-vdW-DF2, RPBE and ωB97M-V are such single points on r²SCAN+rVV10's structures, and not those methods' own minima or saddles. RPBE has no dispersion term, so can put a state that dispersion binds, as it does a large adsorbed molecule, far too high.", "search": "Paths were searched with the potential PET-MAD (PET-MAD-S 1.6, learned from r²SCAN without spin), with D3(BJ) added. From 2 choices of reacting atoms it relaxed 157 poses with the bonds half made, tried to climb from 7 of them to saddles, and drove the bonds from 16 other starts, and found 7 paths, repeats included. 2 of the lowest paths were then tried in DFT. The record gives one that runs downhill from the gas if there is one, and otherwise the lowest, preferring those without side reactions. Each saddle has a negative curvature in DFT, and was followed down on both sides. A lower path, or another reaction altogether, may exist. Any barrier between the gas and the path's start wasn't searched for in DFT. Beside those counts, a second search from 24 new starts, with another learned potential, offered DFT no further path. The lowest product was also sought by a second search, from new starts.", "zero_point_terms": "They are harmonic, from the vibrations of 14 atoms at and around the reacting bonds, with all the others held.", "warnings": "The optimiser's points go through the program's interface for dynamics, which can warn of a trajectory's energy whenever the search jumps to an unrelated structure. A real change of electronic state at a given structure shows against its single point, and is then listed as a doubt."}, "known_errors": ["This sort of step hasn't been checked against measurements. Where 17 saddles from the same search were set against experiments, mostly for small molecules on silicon and metals, r²SCAN+rVV10's energy from the gas was off by 0.38 eV on average (70% of their mean size), and too low in 16.", "In a random 44 steps with a whole barrier, a harder search from another seed moved that by a mean 0.04 eV (3%), and lowered no highest saddle by over 0.05 eV, but in two it found only a barrier 0.3 or 0.5 eV (5 or 48%) higher. Of eight with a partial or stray path, it lowered one by 1.05 eV (75% of those barriers' mean). Of 11 with no barrier, it gave a saddle in one. ", "Energies are electronic ones, extrapolated to no smearing, with no zero-point, thermal or entropy terms and no spin–orbit coupling. They hold for this slab and coverage, and the slab's size wasn't varied for this case."], "doubts": ["Some of these results are doubtful; see the notes after them."], "reacting_bonds": {"mechanism_searched": "The molecule's F goes to Ga. Its H goes to N. The proton goes by way of H₂O, which takes it and gives up one of its own.", "site_and_mechanism": "over two bonded atoms", "bonds_to_form": ["Ga85–F121", "O123–H122", "N79–H124"], "bonds_to_break": ["F121–H122", "O123–H124"], "bonds_free_to_break_or_stay": ["Ga85–N79"]}, "outcome": "Two saddles were found on the path.", "values": [{"quantity": "barrier", "definition": "The energy of saddle 2 less that of the path's start. It's the path's largest rise from a minimum to a later saddle.", "eV": {"r²SCAN+rVV10": 2.21, "HSE06-D3(BJ)": 2.51, "rev-vdW-DF2": 2.38, "RPBE": 3.0, "ωB97M-V": 2.41}, "agreement": "The slab's 4 methods with dispersion span 0.30 eV, or 14% of r²SCAN+rVV10's value.", "zero_point_term_to_add_eV": {"r²SCAN+rVV10": -0.07}}, {"quantity": "saddle's energy from the gas", "definition": "The energy of saddle 2 less that of the reactants apart. It's negative where the saddle lies below the gas's level.", "eV": {"r²SCAN+rVV10": 0.86, "HSE06-D3(BJ)": 1.31, "rev-vdW-DF2": 1.21, "RPBE": 2.43, "ωB97M-V": 1.2}, "agreement": "The slab's 4 methods with dispersion agree on the sign, and span 0.45 eV, or 52% of r²SCAN+rVV10's value. RPBE, without dispersion, has the same sign as r²SCAN+rVV10.", "zero_point_term_to_add_eV": {"r²SCAN+rVV10": 0.11}}, {"quantity": "reverse barrier", "definition": "The energy of saddle 2 less that of the path's end. It's the largest such rise on the way back from the path's end.", "eV": {"r²SCAN+rVV10": 0.13, "HSE06-D3(BJ)": 0.15, "rev-vdW-DF2": 0.1, "RPBE": 0.23, "ωB97M-V": 0.26}, "agreement": "The slab's 4 methods with dispersion span 0.16 eV, or 123% of r²SCAN+rVV10's value.", "zero_point_term_to_add_eV": {"r²SCAN+rVV10": -0.08}}, {"quantity": "adsorption energy", "definition": "The energy of the path's start less that of the reactants apart. It's negative where the gas binds, before it reacts. Only places near the reacting sites were searched.", "eV": {"r²SCAN+rVV10": -1.35, "HSE06-D3(BJ)": -1.2, "rev-vdW-DF2": -1.17, "RPBE": -0.57, "ωB97M-V": -1.21}, "agreement": "The slab's 4 methods with dispersion agree on the sign, and span 0.18 eV, or 13% of r²SCAN+rVV10's value. RPBE, without dispersion, has the same sign as r²SCAN+rVV10.", "zero_point_term_to_add_eV": {"r²SCAN+rVV10": 0.19}}, {"quantity": "reaction energy", "definition": "The energy of the products apart less that of the reactants apart. It's negative where the step releases energy. The surface after was relaxed from this path's end, and may not be in its lowest form.", "eV": {"r²SCAN+rVV10": 0.14, "HSE06-D3(BJ)": 0.39, "rev-vdW-DF2": 0.36, "RPBE": 0.82, "ωB97M-V": 0.27}, "agreement": "The slab's 4 methods with dispersion agree on the sign, and span 0.25 eV, or 179% of r²SCAN+rVV10's value. RPBE, without dispersion, has the same sign as r²SCAN+rVV10.", "zero_point_term_to_add_eV": {"r²SCAN+rVV10": 0.11}}, {"quantity": "reaction energy before anything leaves", "definition": "The energy of the path's end less that of the reactants apart.", "eV": {"r²SCAN+rVV10": 0.73, "HSE06-D3(BJ)": 1.16, "rev-vdW-DF2": 1.11, "RPBE": 2.2, "ωB97M-V": 0.94}, "agreement": "The slab's 4 methods with dispersion agree on the sign, and span 0.43 eV, or 59% of r²SCAN+rVV10's value. RPBE, without dispersion, has the same sign as r²SCAN+rVV10.", "zero_point_term_to_add_eV": {"r²SCAN+rVV10": 0.19}}, {"quantity": "desorption energy of what leaves", "definition": "The energy of the products apart less that of the path's end. It includes the surface's relaxation afterwards, and no barrier to it was searched for.", "eV": {"r²SCAN+rVV10": -0.59, "HSE06-D3(BJ)": -0.77, "rev-vdW-DF2": -0.76, "RPBE": -1.38, "ωB97M-V": -0.67}, "agreement": "The slab's 4 methods with dispersion agree on the sign, and span 0.18 eV, or 31% of r²SCAN+rVV10's value. RPBE, without dispersion, has the same sign as r²SCAN+rVV10.", "zero_point_term_to_add_eV": {"r²SCAN+rVV10": -0.07}}], "rate_constants": {"about": "log₁₀ of rates in s⁻¹ over one saddle at one site, by harmonic transition-state theory. Each takes its method's energies, and r²SCAN+rVV10's quantum vibrations of the atoms that the zero-point terms cover, with those under 50 cm⁻¹ raised to that. The spread is that of the methods with dispersion. It isn't the whole error, since tunnelling, other paths, anharmonic motion and the other atoms' entropy are left out. None is given where a barrier is too low for the theory, or from a molecule that the method binds by under 3kT. They haven't been checked against measurements, and aren't rates of growth or etching.", "tables": [{"of": "From the path's start over saddle 2. The molecule can desorb instead, so this doesn't rank gases by how readily they react.", "rates": [{"celsius": 25, "log10_per_second": {"r²SCAN+rVV10": -24.7, "HSE06-D3(BJ)": -29.8, "rev-vdW-DF2": -27.7, "RPBE": -38.1, "ωB97M-V": -28.2}, "spread_in_decades": 5.1}, {"celsius": 250, "log10_per_second": {"r²SCAN+rVV10": -9.4, "HSE06-D3(BJ)": -12.3, "rev-vdW-DF2": -11.1, "RPBE": -17.0, "ωB97M-V": -11.4}, "spread_in_decades": 2.9}, {"celsius": 600, "log10_per_second": {"r²SCAN+rVV10": -1.3, "HSE06-D3(BJ)": -3.0, "rev-vdW-DF2": -2.3, "RPBE": -5.8, "ωB97M-V": -2.5}, "spread_in_decades": 1.7}]}]}, "notes": ["A separate search over sites and conformers found no product of this equation alone that lies more than 0.05 eV below this path's."], "states": {"about": "All of these are r²SCAN+rVV10's, unless a key names another method. An atom's number is its place in the cell, and a bonded neighbour is any atom within about 1.3 times the sum of the covalent radii, which at a saddle can be a mere contact. Energies count from the surface before the step, with any arriving gas far away. An imaginary wavenumber is from DFT's curvature along a direction that the optimiser's model gave, so its size is a lower limit. Stiff vibrations are the harmonic ones above 1300 cm⁻¹, of the atoms around the reacting bonds alone. A slab's gap and edges are those of the whole thin slab at its k-points, surface states and underside included, so they aren't the material's own. Where a molecule has no bound empty level, its LUMO is a state of its box. The dipole is the whole cell's, and is positive where its positive end is on top.", "in_order": [{"state": "the surface before the step", "is": "a minimum", "lengths_Å": {"Ga85–N79": 1.94}, "stiff_vibrations_per_cm": [3385], "bonded_neighbours_Å": {"N79": "Ga73 1.93, Ga61 1.93, Ga90 1.94, Ga85 1.94", "Ga85": "F97 1.77, N91 1.94, N81 1.94, N79 1.94"}, "bader_charges_e": {"N79": -1.67, "Ga85": 1.8}, "gap_eV": {"r²SCAN+rVV10": 2.93, "HSE06-D3(BJ)": 3.87}, "band_edges_from_the_vacuum_eV": {"r²SCAN+rVV10": {"highest_filled": -8.05, "lowest_empty": -5.12}, "HSE06-D3(BJ)": {"highest_filled": -8.67, "lowest_empty": -4.81}}, "dipole_e_Å": 0.0}, {"state": "the first arriving gas", "is": "a molecule of HF", "lengths_Å": {"F121–H122": 0.92}, "stiff_vibrations_per_cm": [4095], "bonded_neighbours_Å": {"F121": "H122 0.92", "H122": "F121 0.92"}, "bader_charges_e": {"F121": -0.72, "H122": 0.72}, "homo_lumo_gap_eV": {"r²SCAN+rVV10": 9.73, "HSE06-D3(BJ)": 10.74}}, {"state": "the second arriving gas", "is": "a molecule of H₂O", "lengths_Å": {"O123–H124": 0.96}, "stiff_vibrations_per_cm": [1643, 3811, 3912], "bonded_neighbours_Å": {"O123": "H124 0.96, H125 0.96", "H124": "O123 0.96"}, "bader_charges_e": {"O123": -1.14, "H124": 0.57}, "homo_lumo_gap_eV": {"r²SCAN+rVV10": 7.22, "HSE06-D3(BJ)": 7.97}}, {"state": "the path's start", "is": "a minimum", "energy_eV": -1.35, "lengths_Å": {"Ga85–F121": 3.27, "O123–H122": 1.42, "N79–H124": 4.3, "F121–H122": 1.0, "O123–H124": 0.97, "Ga85–N79": 1.94}, "stiff_vibrations_per_cm": [1672, 2521, 3354, 3688, 3732], "bonded_neighbours_Å": {"N79": "Ga73 1.93, Ga90 1.94, Ga85 1.94, Ga61 1.94", "Ga85": "F97 1.79, N91 1.93, N79 1.94, N81 1.94", "F121": "H122 1.00", "H122": "F121 1.00", "O123": "H124 0.97, H125 0.97", "H124": "O123 0.97"}, "bader_charges_e": {"N79": -1.67, "Ga85": 1.8, "F121": -0.79, "H122": 0.72, "O123": -1.17, "H124": 0.62, "sum over the atoms from the gas": 0.0}, "gap_eV": {"r²SCAN+rVV10": 2.94, "HSE06-D3(BJ)": 3.87}, "dipole_e_Å": 0.08}, {"state": "saddle 1", "is": "a saddle", "energy_eV": -0.97, "lengths_Å": {"Ga85–F121": 2.17, "O123–H122": 1.0, "N79–H124": 4.52, "F121–H122": 1.7, "O123–H124": 0.97, "Ga85–N79": 1.95}, "angles_deg": {"H122–F121–Ga85": 97, "N79–Ga85–F121": 81, "F121–H122–O123": 129, "H124–O123–H122": 108, "O123–H124–N79": 67, "Ga85–N79–H124": 65}, "imaginary_wavenumber_per_cm": 297, "stiff_vibrations_per_cm": [1308, 1506, 1617, 1895, 3200, 3397, 3791], "bonded_neighbours_Å": {"N79": "Ga73 1.92, Ga61 1.94, Ga90 1.94, Ga85 1.95", "Ga85": "F97 1.83, F121 2.17, N91 1.95, N79 1.95, N81 2.00", "F121": "Ga90 2.05, Ga85 2.17", "H122": "O123 1.00", "O123": "H124 0.97, H122 1.00, H125 1.10", "H124": "O123 0.97"}, "bader_charges_e": {"N79": -1.67, "Ga85": 1.85, "F121": -0.81, "H122": 0.69, "O123": -1.19, "H124": 0.64}, "gap_eV": {"r²SCAN+rVV10": 2.92, "HSE06-D3(BJ)": 3.85}, "dipole_e_Å": 0.7, "other_bonds_since_the_reactants": "Ga90–F121 formed"}, {"state": "intermediate 1", "is": "a minimum", "energy_eV": -1.09, "lengths_Å": {"Ga85–F121": 2.04, "O123–H122": 1.06, "N79–H124": 4.68, "F121–H122": 2.19, "O123–H124": 0.97, "Ga85–N79": 1.95}, "other_bonds_since_the_reactants": "Ga90–F121 formed"}, {"state": "saddle 2", "is": "a saddle", "energy_eV": 0.86, "lengths_Å": {"Ga85–F121": 2.08, "O123–H122": 0.99, "N79–H124": 1.27, "F121–H122": 2.32, "O123–H124": 1.37, "Ga85–N79": 2.03}, "angles_deg": {"H122–F121–Ga85": 72, "N79–Ga85–F121": 76, "F121–H122–O123": 91, "H124–O123–H122": 99, "O123–H124–N79": 178, "Ga85–N79–H124": 77}, "imaginary_wavenumber_per_cm": 1002, "stiff_vibrations_per_cm": [1485, 1488, 1593, 3285, 3285, 3356], "bonded_neighbours_Å": {"N79": "H124 1.27, Ga73 1.97, Ga90 2.03, Ga85 2.03, Ga61 2.15", "Ga85": "F97 1.82, F121 2.08, N91 1.91, N81 2.02, N79 2.03", "F121": "Ga85 2.08, Ga90 2.08", "H122": "O123 0.99", "O123": "H125 0.99, H122 0.99", "H124": "N79 1.27"}, "bader_charges_e": {"N79": -1.65, "Ga85": 1.86, "F121": -0.8, "H122": 0.67, "O123": -1.23, "H124": 0.49}, "gap_eV": {"r²SCAN+rVV10": 2.92, "HSE06-D3(BJ)": 3.85}, "dipole_e_Å": 0.09, "other_bonds_since_the_reactants": "Ga90–F121 formed"}, {"state": "the path's end", "is": "a minimum", "energy_eV": 0.73, "lengths_Å": {"Ga85–F121": 2.05, "O123–H122": 0.97, "N79–H124": 1.06, "F121–H122": 2.45, "O123–H124": 1.98, "Ga85–N79": 2.09}, "stiff_vibrations_per_cm": [1658, 2758, 3338, 3598, 3647], "bonded_neighbours_Å": {"N79": "H124 1.06, Ga73 1.99, Ga85 2.09, Ga90 2.09, Ga61 2.14", "Ga85": "F97 1.80, F121 2.05, N91 1.91, N81 2.02, N79 2.09", "F121": "Ga90 2.05, Ga85 2.05", "H122": "O123 0.97", "O123": "H125 0.97, H122 0.97", "H124": "N79 1.06"}, "bader_charges_e": {"N79": -1.6, "Ga85": 1.87, "F121": -0.79, "H122": 0.63, "O123": -1.24, "H124": 0.42}, "gap_eV": {"r²SCAN+rVV10": 2.93, "HSE06-D3(BJ)": 3.86}, "dipole_e_Å": -0.02, "other_bonds_since_the_reactants": "Ga90–F121 formed"}, {"state": "the surface after the step", "is": "a minimum", "lengths_Å": {"Ga85–F121": 1.77, "N79–H124": 1.01, "Ga85–N79": 3.11}, "stiff_vibrations_per_cm": [3266, 3604], "bonded_neighbours_Å": {"N79": "H124 1.01, Ga61 1.92, Ga73 1.93, Ga90 1.94", "Ga85": "F97 1.77, F121 1.77, N91 1.92, N81 1.97", "F121": "Ga85 1.77", "H124": "N79 1.01"}, "bader_charges_e": {"N79": -1.47, "Ga85": 1.88, "F121": -0.74, "H124": 0.34}, "gap_eV": {"r²SCAN+rVV10": 2.94, "HSE06-D3(BJ)": 3.88}, "band_edges_from_the_vacuum_eV": {"r²SCAN+rVV10": {"highest_filled": -8.18, "lowest_empty": -5.24}, "HSE06-D3(BJ)": {"highest_filled": -8.81, "lowest_empty": -4.93}}, "dipole_e_Å": -0.07}, {"state": "the leaving gas", "is": "a molecule of H₂O", "lengths_Å": {"O123–H122": 0.96}, "stiff_vibrations_per_cm": [1642, 3812, 3913], "bonded_neighbours_Å": {"H122": "O123 0.96", "O123": "H125 0.96, H122 0.96"}, "bader_charges_e": {"H122": 0.57, "O123": -1.14}, "homo_lumo_gap_eV": {"r²SCAN+rVV10": 7.22, "HSE06-D3(BJ)": 7.97}}]}, "structures": {"about": "Positions in Å of the reacting groups and the atoms that hold them, with the vacuum along +z. The minima and saddles are r²SCAN+rVV10's. The slab is periodic in its plane, so two bonded atoms may be printed a cell apart.", "the path's start": "Ga61 -3.70 6.82 13.99; Ga73 -2.48 4.56 15.85; N79 -3.40 6.26 15.82; N81 -0.61 7.77 15.81; Ga85 -2.30 7.57 16.73; Ga90 -5.09 6.05 16.73; N91 -3.21 9.27 16.72; F97 -1.89 6.86 18.33; F121 -4.54 8.37 18.98; H122 -4.20 7.73 19.67; O123 -3.63 6.68 20.46; H124 -2.75 6.66 20.05; H125 -4.09 5.94 20.04", "saddle 1": "Ga61 -3.70 6.81 14.01; Ga73 -2.47 4.55 15.82; N79 -3.39 6.23 15.84; N81 -0.65 7.78 15.84; Ga85 -2.36 7.54 16.85; Ga90 -5.04 6.12 16.85; N91 -3.20 9.29 16.71; F97 -1.59 6.80 18.34; F121 -4.03 7.26 18.22; H122 -3.17 6.49 19.46; O123 -3.45 5.72 20.03; H124 -2.69 5.15 20.17; H125 -4.19 5.28 19.34", "saddle 2": "Ga61 -3.69 6.79 14.05; Ga73 -2.41 4.43 15.80; N79 -3.33 6.14 16.08; N81 -0.67 7.80 15.85; Ga85 -2.36 7.70 16.93; Ga90 -5.17 6.18 16.93; N91 -3.23 9.39 16.68; F97 -1.42 7.25 18.42; F121 -4.03 7.42 18.15; H122 -2.34 5.99 18.87; O123 -2.83 5.21 18.50; H124 -3.10 5.72 17.25; H125 -3.75 5.23 18.87", "the path's end": "Ga61 -3.70 6.81 14.01; Ga73 -2.39 4.40 15.78; N79 -3.33 6.14 16.01; N81 -0.66 7.81 15.85; Ga85 -2.34 7.71 16.97; Ga90 -5.19 6.16 16.97; N91 -3.23 9.38 16.70; F97 -1.37 7.22 18.40; F121 -3.97 7.32 18.14; H122 -2.28 5.82 19.08; O123 -2.72 5.02 18.76; H124 -3.16 5.82 17.01; H125 -3.64 5.09 19.09"}, "notes_on_the_results": {"doubts": ["The products apart lie below the path's end, so the surface or the molecule has rearranged, and the desorption energy is no plain binding energy."]}, "run_times": ["search for the step's paths with the learned potential PET-MAD and D3(BJ) (125 atoms): 3,579 s on 16 vCPUs (AMD EPYC).", "starts for a second search with the learned potential PET-MAD and D3(BJ) (125 atoms): 347 s on 8 vCPUs (AMD EPYC).", "searches for saddles and their ends with a learned potential, and not DFT (125 atoms): 143 s on one shared H100.", "r²SCAN+rVV10 relaxation, with the learned potential PET-MAD choosing the steps, 8 runs (120 to 125 atoms): 41 to 261 s each on 16 vCPUs (AMD EPYC, AMD EPYC 9755, Intel Xeon).", "r²SCAN+rVV10 single point, with a search for lower electronic states, 13 runs (120 to 125 atoms): 64 to 203 s each on 16 vCPUs (AMD EPYC, AMD EPYC 9755, Intel Xeon, Intel Xeon Platinum 8488C).", "r²SCAN+rVV10 relaxation of a molecule in the DFT code, with the learned potential PET-MAD choosing the steps, 3 runs (2 to 3 atoms): 11 to 35 s each on 8 vCPUs (AMD EPYC, Intel Xeon).", "r²SCAN+rVV10 single point of a molecule in the DFT code, with a search for lower electronic states, 3 runs (2 to 3 atoms): 12 to 55 s each on 8 vCPUs (AMD EPYC, Intel Xeon).", "r²SCAN+rVV10 search for saddles and their ends in the DFT code, with the learned potential PET-MAD choosing the steps (125 atoms): 1,522 s on 16 vCPUs (Intel Xeon).", "search for the lowest product with the learned potential PET-MAD and D3(BJ), 2 runs (122 to 125 atoms): 284 to 397 s each on 16 vCPUs (AMD EPYC).", "first guesses at the step's saddles with the learned potential PET-MAD and D3(BJ) (122 atoms): 278 s on 16 vCPUs (AMD EPYC).", "relaxations with a learned potential, and not DFT (122 atoms): 58 s on one shared H100.", "checks of the proposed structures with the learned potential PET-MAD and D3(BJ) (122 atoms): 20 s on 8 vCPUs (AMD EPYC).", "rev-vdW-DF2 single point of a molecule in the DFT code, with a search for lower electronic states, 3 runs (2 to 3 atoms): 9 to 16 s each on 8 vCPUs (AMD EPYC, AMD EPYC 9755).", "RPBE single point of a molecule in the DFT code, with a search for lower electronic states, 3 runs (2 to 3 atoms): 6 to 15 s each on 8 vCPUs (AMD EPYC, Intel Xeon).", "HSE06-D3(BJ) single point of a molecule in the DFT code, with a search for lower electronic states, 3 runs (2 to 3 atoms): 12 to 27 s each on 8 vCPUs (AMD EPYC, Intel Xeon).", "ωB97M-V single point of a molecule in the DFT code, with a search for lower electronic states, 3 runs (2 to 3 atoms): 30 to 86 s each on 8 vCPUs (AMD EPYC, Intel Xeon).", "rev-vdW-DF2 single point, with a search for lower electronic states (120 atoms): 37 s on 16 vCPUs (AMD EPYC).", "RPBE single point, with a search for lower electronic states (120 atoms): 33 s on 16 vCPUs (Intel Xeon).", "HSE06-D3(BJ) single point, with a search for lower electronic states (120 atoms): 196 s on 16 vCPUs (AMD EPYC).", "ωB97M-V single point, with a search for lower electronic states (120 atoms): 1,199 s on 16 vCPUs (Intel Xeon).", "rev-vdW-DF2 single points on 5 structures in the DFT code, with a search for lower electronic states (125 atoms): 243 s on 16 vCPUs (Intel Xeon).", "RPBE single points on 5 structures in the DFT code, with a search for lower electronic states (125 atoms): 146 s on 16 vCPUs (AMD EPYC 9R45).", "HSE06-D3(BJ) single points on 5 structures in the DFT code, with a search for lower electronic states (125 atoms): 2,139 s on 16 vCPUs (AMD EPYC 9755).", "ωB97M-V single points on 5 structures in the DFT code, with a search for lower electronic states (125 atoms): 6,411 s on 16 vCPUs (Intel Xeon).", "r²SCAN+rVV10 force constants by finite differences in the DFT code, 6 runs (120 to 125 atoms): 351 to 2,321 s each on 16 vCPUs (AMD EPYC, AMD EPYC 9755, AMD EPYC 9R45, Intel Xeon).", "r²SCAN+rVV10 force constants by finite differences in the DFT code, 3 runs (2 to 3 atoms): 25 to 76 s each on 8 vCPUs (AMD EPYC, AMD EPYC 9755)."]}